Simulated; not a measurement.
{"formula": "FeIr5", "space_group": "P2/m", "property": "magnetocrystalline anisotropy and orbital moments", "method": {"name": "r²SCAN with spin–orbit coupling, in the projected form, by second variation, summed by tetrahedra", "program": "dft", "known_error": "On 20 ferromagnetic metals in our tests, given their measured structures and orders, it had the measured easy direction for 16 and the anisotropy constant within a factor of two for 10, but another order can reverse its sign. r²SCAN has no unique form for spins that can tilt. On 60 random magnets with small cells, in the DFT code but with smearing, older PAW data and coarser k-meshes, the spin–orbit part in its multicollinear form, which we trust less, differed from the projected form's by a median of 21%, and had the other sign for 6. In the projected form, second variation came within 10% of self-consistent runs for 56 of the 58 of those that had both."}, "notes": ["With so heavy an element, second variation can be a third off a self-consistent result.", "The anisotropy is for 0 K, and includes the dipolar energy. We haven't tested the orbital moments against measurements.", "An element's sites are numbered as they come in the structure.", "The remaining notes are on the crystal's structure and ground state.", "r²SCAN puts the magnetic metals Cr, Fe and Co too low in energy beside many of their compounds, so one that has been made can seem unstable, most of all where that element is among its competing phases.", "r²SCAN can give a metal moments that are too large, or that the real one lacks, and can choose the wrong order."], "values": {"anisotropy_constant_MJ_per_m3": 3.74, "anisotropy_energy_meV_per_magnetic_atom": 2.0, "easy_axis": "[3 0 −1]", "hard_axis": "b", "direction_is_clear_of_the_k_point_error": true, "orbital_moments_μB": {"spins along [3 0 −1]": {"Fe": 0.116, "Ir2": -0.002, "Ir3": 0.01}, "spins along [203]": {"Fe": 0.078, "Ir2": 0.013, "Ir3": 0.012}}}, "structure": {"cell": {"a": 4.665, "b": 2.71, "c": 6.617, "beta": 90.54}, "sites": [["Fe", "1a", 0, 0, 0], ["Ir", "1e", 0.5, 0.5, 0], ["Ir", "2m", 0.3353, 0, 0.6701], ["Ir", "2n", 0.1638, 0.5, 0.3287]], "relaxed_in": "r²SCAN", "starting_structure": "a calculated one from the Alexandria database"}, "ground_state": {"method": "r²SCAN", "program": "dft", "energy_above_hull_meV_per_atom": 17, "magnetic_order": "antiferromagnetic"}, "notes_on_the_results": {"notes": ["In the calculated order, spins are parallel out to 2.71 Å, and opposed in all of the Fe–Fe pairs at 4.66 Å and in all at 5.39 Å. The real crystal's pattern can be another.", "Spin–orbit coupling is added to the collinear state by second variation. In r²SCAN the spin moments within atomic spheres are Fe ±3.25, Ir3 ±0.12 μB.", "The easiest direction is [3 0 −1]. Spins along [203] cost 1.95 meV per magnetic atom more, and along b, the hardest, 4.42. The barrier between the first two is K = 3.74 MJ/m³, to within about 0.14 from the k-points and how they are summed.", "In meV per magnetic atom, the energy along [203] less that along [3 0 −1] is made of +1.93 from spin–orbit coupling in second variation with smearing, +0.06 from removing the smearing and −0.04 from the dipolar fields between the atoms (without a sample's shape). Half the change in each element's spin–orbit energy is Fe +0.49, Ir +1.25. That splits what two elements cause together equally between them, and would add up to the first part if second order were exact.", "Orbital moments are means over a site's atoms, projected on orthogonalised (Löwdin) atomic orbitals, in second variation, and positive where parallel to the atom's spin.", "The dipolar part is summed over the spin density of the run without spin–orbit coupling. It leaves out each atom's field on itself, taking an atom to be all the points that lie nearest to it.", "In its projected form, r²SCAN sees the spin density only along the direction that is being tested, so a tilt of the spins away from that direction has no exchange field.", "The finest k-mesh has 5,832 points. The directions' energies are summed on it by tetrahedra, which have no smearing but converge more slowly with the k-mesh. The density, the spin and orbital moments and the elements' shares have a Gaussian smearing of 0.1 eV. The PAW data and the cutoff, of 627 eV, are the defaults of the DFT code."]}, "run_times": {"this_property": ["r²SCAN single point (12 atoms, 216 k-points, spin-polarised): 40 s on 8 vCPUs (Intel Xeon).", "NumPy and SciPy, dipolar sum over the spin density: 6 s on 8 vCPUs (Intel Xeon).", "r²SCAN single point with force-theorem magnetic anisotropy, continued from the converged state, 2 runs (12 atoms, 216 k-points, spin-polarised): 6.2 min (1,728-point k-mesh for the non-self-consistent bands) and 17 min (5,832-point k-mesh for the non-self-consistent bands) on 8 vCPUs (Intel Xeon).", "Together these used 3.2 vCPU-hours."]}}